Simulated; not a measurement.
{"step": "AlClF2* → AlClF* + F*", "face": "RuAl(100)", "about": "Part of a network of reactions for the thermal atomic layer deposition of RuAl on itself. The slab was cut from the crystal at rev-vdW-DF2's lattice (a = 2.993 Å), and is 8.8 Å thick, with its lowest 57% of atoms held and Al outermost. In rev-vdW-DF2 it had the lowest surface energy of 8 endings of 5 low-index faces that aren't polar, each in its smallest cell, at chemical potentials midway between those of the film's equilibria with its two neighbouring solids. In rev-vdW-DF2's tests of this slab with Cl, CO and an adatom, a finer k-mesh than the energies' moved an energy of adsorption by up to 0.02 eV (0.9%), a wider cell (where the site was the same) by 0.02 eV (0.9%), and more held layers by 0.02 eV (1.2%), where the percentages are of those energies' mean size.", "method": "Plane-wave PAW DFT in our DFT code. rev-vdW-DF2 made the structures and vibrations, from starts that learned potentials proposed, and r²SCAN+rVV10, optB88-vdW and RPBE are single points on those structures. optB88-vdW is close kin to rev-vdW-DF2, so their agreement shows little, and RPBE has no dispersion, so it binds large fragments too weakly. A star marks what is adsorbed. Each fragment is alone in its cell on a clean face, where a film that grows is crowded and rough. Energies are electronic, with no zero-point energy unless they say so. The slab is Al48Ru36, with its lowest 48 atoms held, in a cell of 1.07 nm² by 27.5 Å, with a dipole correction. Its k-mesh is 2×2 shifted for structures and 3×3 for energies, which are extrapolated from a Gaussian smearing of 0.2 eV. Each energy had a search for lower electronic states. rev-vdW-DF2's also tested for a magnet, and the other methods have spin only where it found one. Wavenumbers are with the slab held still, so by the reduced mass the stretch of a bond to one of its atoms is too low, by up to about half where that atom is much the lighter. Reactants and products are each at their lowest found, and apart, from runs that aren't among those timed here. Free molecules and solids were relaxed in rev-vdW-DF2 too, in cells and meshes of their own, and each method has one cutoff for them and the slab. Atoms count as bonded within 1.22 times the sum of their covalent radii plus 0.1 Å, and hollows of different stacking aren't told apart.", "search": "The learned potential PET-MAD began 18 scans and 40 guesses with the bonds half made, and refined the lowest, which it also tried at 24 other places. Another learned potential climbed from 32 copies of the lowest tops. DFT tried 3 of the lowest paths, and a lower one may exist. Moves between sites and conformers are taken to be faster than the step. One calculator jumped between all these structures, which is the likely cause of any warning on its trajectory's energy.", "known_errors": ["Against 15 barriers of small molecules on Ru, Rh, Ir and NiAl, derived from measurements (three are those of functionals that match molecular beams, one of them RPBE), the mean absolute error was 0.41 eV (46% of the mean size) in rev-vdW-DF2, 0.50 (55%) in r²SCAN+rVV10, 0.35 (39%) in optB88-vdW and 0.16 (18%) in RPBE. On average rev-vdW-DF2 put the 7 from the gas 0.56 eV (77%) too low, the 5 splittings on the surface 0.29 eV (31%) too low and the 3 recombinations 0.28 eV (22%) too high. In rev-vdW-DF2, 29 differences between them of over 0.2 eV (0.87 on average) were 58% off, and 86% had the right sign. So rev-vdW-DF2 missed our pass mark (0.2 eV and 25%, with differences under 50% off and 85% right in sign). RPBE met it. Trends between faces are barely tested. No measured case had a halogen, a precursor or a large ligand, or was on Mo or a silicide.", "In all 26 whole reactions that were checked against tabulated enthalpies (of metal halides, carbonyls and RuO₄), all four methods put the way from the gaseous precursor to the film too far uphill, by a mean 1.6 to 1.9 eV a molecule (47% to 57% of the mean size). Their spread doesn't show this error, and how it's shared among the steps is unknown.", "A random 162 steps were searched again on PET-MAD alone, about three times as hard and from another seed. In rev-vdW-DF2 its top was over 0.1 eV lower (about 14% of a typical barrier) in 24, and that much higher in 11. Only 10 of the lower ones were converged saddles that lead to the products, and those were at most 0.5 eV lower.", "As a test of the program alone, VASP made r²SCAN+rVV10 single points on the same structures for 1099 steps of smaller fragments without spin. Its barriers differed from our DFT code's by a mean 0.004 eV (0.6% of their mean size), and by at most 0.03."], "outcome": "The top is a saddle that was converged on DFT's forces, with a negative curvature along its mode. DFT relaxations from its two sides gave the structures before and after it. Those could stop at 0.05 eV/Å, so either may be a shelf and no true minimum.", "top_above_the_reactants_eV": {"rev-vdW-DF2": 1.14, "r²SCAN+rVV10": 1.36, "optB88-vdW": 1.11, "RPBE": 1.04, "range": "0.32 eV, 28% of their mean size (0.25 eV without RPBE)"}, "top_above_the_free_molecule_eV": {"rev-vdW-DF2": -1.64, "r²SCAN+rVV10": -1.71, "optB88-vdW": -1.74, "RPBE": -1.06, "range": "0.68 eV, 44% of their mean size (0.10 eV without RPBE)", "signs": "agree"}, "reaction_energy_eV": {"rev-vdW-DF2": 0.75, "r²SCAN+rVV10": 1.2, "optB88-vdW": 0.71, "RPBE": 0.7, "range": "0.50 eV, 60% of their mean size (0.49 eV without RPBE)", "signs": "agree"}, "rates": {"about": "By transition-state theory, at kT/h over the highest in free energy of the top and the two sides, with no tunnelling, diffusion or count of equivalent paths. Where two fragments meet, a constant is per site, and is to be multiplied by both coverages. The adsorbate's atoms vibrate harmonically on a rigid slab, with imaginary modes and those under 50 cm⁻¹ raised to that, which understates the entropy of what is loosely bound.", "°C": [200, 300, 400], "forward": {"rev-vdW-DF2_zero_point_change_to_the_top_eV": -0.03, "rev-vdW-DF2_prefactor_over_the_top_at_300_°C_per_s": "1.1e+13", "log10_rate_constant_per_s": {"rev-vdW-DF2": [1.2, 3.3, 4.8], "r²SCAN+rVV10": [-1.1, 1.4, 3.1], "optB88-vdW": [1.6, 3.6, 5.0], "RPBE": [2.3, 4.2, 5.5], "range": [3.4, 2.8, 2.4], "range_without_RPBE": [2.7, 2.2, 1.9]}}, "backward": {"rev-vdW-DF2_zero_point_change_to_the_top_eV": 0.01, "rev-vdW-DF2_prefactor_over_the_top_at_300_°C_per_s": "1.6e+12", "log10_rate_constant_per_s": {"rev-vdW-DF2": [8.0, 8.7, 9.2], "r²SCAN+rVV10": [10.4, 10.7, 10.9], "optB88-vdW": [7.8, 8.6, 9.1], "RPBE": [8.5, 9.1, 9.6], "range": [2.6, 2.1, 1.8], "range_without_RPBE": [2.6, 2.1, 1.8]}}, "from_the_gas": {"about": "Of an ideal gas that is trapped at every collision, and then either leaves or takes this step, on 15 sites a nm².", "collisions_per_site_and_s_at_10_Pa": [8100.0, 7300.0, 6800.0], "log10_chance_per_collision": {"rev-vdW-DF2": [0.0, 0.0, 0.0], "r²SCAN+rVV10": [0.0, 0.0, 0.0], "optB88-vdW": [0.0, 0.0, 0.0], "RPBE": [0.0, 0.0, 0.0], "range": [0.0, 0.0, 0.0], "range_without_RPBE": [0.0, 0.0, 0.0]}}}, "in_rev-vdW-DF2": {"apart": {"AlClF2*": "Al to 4 Al and 1 Ru; F to 1 Al (×2)", "AlClF*": "Al to 2 Al; Cl to 1 Al; F to 1 Al", "F*": "F to 1 Al"}, "along_the_path": {"before": {"eV_against_the_top_on_the_structures_mesh": -1.15, "parting_Al1–F4_Å": 1.82, "bonded": "Al to 4 Al and 1 Ru; F to 1 Al (×2)"}, "top": {"eV_against_the_top_on_the_structures_mesh": 0.0, "parting_Al1–F4_Å": 3.24, "bonded": "Al to 4 Al and 1 Ru; F to 1 Al; F to 2 Al"}, "after": {"eV_against_the_top_on_the_structures_mesh": -0.02, "parting_Al1–F4_Å": 3.49, "bonded": "Al to 4 Al and 1 Ru; F to 1 Al; F to 2 Al"}}, "at_the_top": {"bonds_to_the_slab_Å": {"Al1–Ru(s)": [2.39], "Al1–Al(s)": [2.66, 2.81, 2.86, 2.97], "F3–Al(s)": [1.94], "F4–Al(s)": [1.83, 2.22]}, "own_bonds_Å": {"Al1–Cl2": 2.12, "Al1–F3": 1.8}, "bader_charge_e": -0.71, "bader_charges_e": {"Al1": 2.0, "Cl2": -0.81, "F3": -0.95, "F4": -0.95}, "work_function_eV": {"clean": 3.36, "with_it": 4.18}, "d_band_centre_of_the_bonded_atoms_when_clean_eV": -1.24, "largest_move_of_a_slab_atom_Å": 0.59, "wavenumbers_cm-1": "103i 40 57 133 154 168 198 231 296 400 520 560", "structure_Å": "Al1 0.00 0.00 1.71; Cl2 0.08 -1.07 3.54; F3 -0.30 1.74 2.06; F4 2.96 1.32 1.63; Ru(s) 0.11 -0.16 -0.67; Al(s) 0.53 -2.42 0.07; Al(s) -0.34 2.13 0.16; Al(s) 2.39 0.36 0.17; Al(s) -2.17 -0.64 0.04; Al(s) 3.76 2.66 0.06"}}, "notes": ["No barrier was sought between the gas and its adsorbed state."], "run_times": ["a search for a fragment's poses with the learned potential PET-MAD (88 atoms): 640 s on 16 vCPUs (Intel Xeon).", "a search for a step's saddles with the learned potential PET-MAD (88 atoms): 1,290 s on 16 vCPUs (Intel Xeon).", "rev-vdW-DF2 search for a saddle and its ends in our DFT code, with the learned potential PET-MAD choosing the steps, 2 runs (88 atoms): 398 to 563 s each on 16 vCPUs (AMD EPYC, Intel Xeon).", "rev-vdW-DF2 relaxation of a slab in our DFT code (84 atoms): 28 s on 16 vCPUs (AMD EPYC).", "rev-vdW-DF2 single point on a slab in our DFT code, with a search for lower electronic states, 3 runs (84 to 88 atoms): 16 to 231 s each on 16 vCPUs (AMD EPYC).", "r²SCAN+rVV10 single point on a slab in our DFT code, with a search for lower electronic states, 2 runs (84 to 88 atoms): 105 to 192 s each on 16 vCPUs (AMD EPYC, Intel Xeon).", "optB88-vdW single point on a slab in our DFT code, with a search for lower electronic states, 2 runs (84 to 88 atoms): 30 to 74 s each on 16 vCPUs (AMD EPYC, Intel Xeon).", "RPBE single point on a slab in our DFT code, with a search for lower electronic states, 2 runs (84 to 88 atoms): 25 to 45 s each on 16 vCPUs (AMD EPYC, Intel Xeon).", "searches for saddles and their ends with a learned potential, and not DFT (88 atoms): 8 s on one shared H100.", "rev-vdW-DF2 force constants of an adsorbate by finite differences in our DFT code (88 atoms): 474 s on 16 vCPUs (AMD EPYC)."]}